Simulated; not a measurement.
{"formula": "AgCu2SnF8", "space_group": "C2/m", "property": "magnetic ground state among collinear orders", "method": {"name": "r²SCAN", "program": "dft", "known_error": "On oxides and halides that come out as metals without a U in our tests, it told rightly whether a magnet has a net moment or is an antiferromagnet in 25 of 44, and gave moments to 32 of 38 that have no magnetic order. Its competing phases and elements may have used one too. Put on one zero, their energies agreed within 0.13 meV per atom in nine of ten, but about one magnetic run in fifty ended in another state."}, "notes": ["The moments are spins alone, and a site's is that within a sphere whose radius is about 0.4 of its atom's shortest bond.", "A label such as F2 counts that element's sites, in the structure's order.", "The values with spin–orbit coupling rest on a further run, with no atom moved and the spins started along c. All the others leave it out.", "Without a U, r²SCAN can turn an insulating oxide or halide with moments into a metal.", "r²SCAN can give a metal moments that are too large, or that the real one lacks, and can choose the wrong order."], "caution": "Some of these results are doubtful; see the notes after them.", "values": {"magnetic_order": "ferromagnetic", "kind_of_order_is_decided_in_this_method": true, "net_moment_μB_per_formula_unit": 1.0, "magnetisation_T": 0.069, "site_moments_μB": {"Cu": 0.43, "F2": 0.04}, "spin_polarisation_at_fermi_level_percent": -100, "whole_band_gap_of_the_insulating_spin_eV": 1.49, "with_spin_orbit": {"sizes_of_spin_moments_μB": {"Cu": 0.43}, "net_spin_moment_μB_per_formula_unit": 0.99}, "without_it_on_the_same_k_points": {"sizes_of_spin_moments_μB": {"Cu": 0.43}, "net_spin_moment_μB_per_formula_unit": 1.0}, "list_of_orders": [{"order": "parallel spins", "energy_meV_per_magnetic_atom": 0}, {"order": "spins opposed in none of the Cu–Cu pairs at 3.16 Å, all at 3.99 Å and all at 4.91 Å", "energy_meV_per_magnetic_atom": 5.1}, {"order": "spins opposed in none of the Cu–Cu pairs at 3.16 Å, all at 3.99 Å and none at 4.91 Å", "energy_meV_per_magnetic_atom": 7.0}, {"order": "spins opposed in none of the Cu–Cu pairs at 3.16 Å, none at 3.99 Å and all at 4.91 Å", "energy_meV_per_magnetic_atom": 10.4}, {"order": "spins opposed in all of the Cu–Cu pairs at 3.16 Å, none at 3.99 Å and none at 4.91 Å", "energy_meV_per_magnetic_atom": 10.5}]}, "structure": {"cell": {"a": 7.096, "b": 6.8, "c": 7.127, "beta": 100.57}, "sites": [["Ag", "2a", 0, 0, 0], ["Cu", "4i", 0.4779, 0, 0.7753], ["Sn", "2c", 0, 0, 0.5], ["F", "4i", 0.2853, 0, 0.5341], ["F", "4i", 0.3205, 0, 0.005], ["F", "8j", 0.0176, 0.2029, 0.7016]], "relaxed_in": "r²SCAN", "starting_structure": "a calculated one from the Alexandria database"}, "ground_state": {"method": "r²SCAN", "program": "dft", "energy_above_hull_meV_per_atom": 91}, "notes_on_the_results": {"notes": ["By their coarse meshes of k-points, the list's energies can be several meV off.", "The polarisation is averaged over about 0.1 eV, and is negative since it favours the minority spin.", "This is the lowest state found from 14 collinear starts. The list's distances and energies, per Cu, are from rougher runs with fewer k-points, on the structure relaxed from parallel spins. With the full k-points, and relaxed only where that promised a gain, the best other state lies 4.9 meV per Cu higher. The list leaves out further states, from +12.4 up.", "The ground state's Fermi level lies about 0.3 eV above a gap of about 0.6 eV, with 1 electron between them for every 12 atoms. It is a half-metal, with its gap in the majority spin."]}}